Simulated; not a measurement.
{"formula": "La4RhCu", "space_group": "P2_1/m", "property": "magnetic moments under pressure", "method": {"name": "r²SCAN, from cells of slightly less and more volume with the shape and atoms relaxed, at 0 K", "program": "dft", "known_error": "In our tests of r²SCAN on three strongly magnetic metals, the net moment's fall with pressure was within 12% of the measured one in two of them, but three times too small in YFe₂, and in 29 crystals whose d ln m/d ln V was 1 or more, another meta-GGA found no magnetic order in half, and typically differed by a factor of two in the rest."}, "caution": "The crystal's structure or ground state is in some doubt; see the notes after the results.", "structure": {"cell": {"a": 6.54, "b": 7.259, "c": 7.934, "beta": 108.03}, "sites": [["La", "2e", 0.058, 0.25, 0.3811], ["La", "2e", 0.0563, 0.25, 0.8963], ["La", "4f", 0.4909, 0.0021, 0.7553], ["Rh", "2e", 0.727, 0.25, 0.0551], ["Cu", "2e", 0.7073, 0.25, 0.5542]], "relaxed_in": "r²SCAN", "starting_structure": "a calculated one from the Alexandria database"}, "values": {"log_moment_slope_with_log_volume": 5.15, "hydrostatic_bulk_modulus_GPa": 34.5}, "ground_state": {"method": "r²SCAN", "program": "dft", "energy_above_hull_meV_per_atom": 43, "magnetic_order": "antiferromagnetic"}, "notes_on_the_results": {"notes": ["With 2% less and more volume (steps of 0.02 in ln V), and the shape and atoms relaxed, in the same magnetic order, the pressure changes by +0.71 and −0.67 GPa, which is a bulk modulus of 34.5 GPa. Each 1% of volume changes a by 0.40%, b by 0.43% and c by 0.14%, and the angles too.", "The integral of the spin density's size, which is 0.25 μB per atom, changes by −11.69% when squeezed and by +8.89% when stretched, so d ln m/d ln V is 5.15.", "The remaining notes are on the crystal's structure and ground state.", "Only some starts reach its moments, and DFT often gives such a metal moments that the real one lacks, so this one's may not be real."]}, "run_times": {"this_property": ["r²SCAN relaxation in a fixed cell, 7 runs (12 atoms, 280 k-points, spin-polarised): from 7.0 min (2 steps) to 18 min (5 steps) on 16 vCPUs (Intel Xeon), summing to 73 min."]}}